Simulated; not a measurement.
{"formula": "Cs2TlCl3", "space_group": "R-3c", "property": "relaxed structure and formation energy", "method": {"name": "r²SCAN+rVV10", "program": "our DFT code"}, "notes": ["A learned potential took the relaxation's first steps, and DFT finished it. No distortion of lower symmetry was looked for, except any that an order of spins or orbitals brings, so the crystal may be unstable against one.", "The values with spin–orbit coupling rest on a further run, with no atom moved. All the others leave it out. In our tests on six compounds, our DFT code and VASP differed by 0.01 eV per atom on average in the coupling's effect on the formation energy.", "The hull is built from a list of measured and predicted phases of these elements, in the same method. Most of those were relaxed by a learned potential and then loosely by DFT, which in a few left the potential's cell as it was.", "Without spin–orbit coupling, which lowers free atoms of Tl, Pb, Bi and Po, the cohesive energy is too high.", "The formation energy is relative to bcc Cs, hcp Tl and Cl₂ molecules.", "Our list of phases has no other structure of this formula, so none was compared.", "Without spin–orbit coupling, the gap in r²SCAN+rVV10 of a halide of Tl or Pb is typically about 10% too narrow.", "With spin–orbit coupling a gap in r²SCAN+rVV10 is usually too narrow, so it needn't be nearer the real one than the gap without."], "structure": {"cell": {"a": 7.936, "c": 24.843}, "sites": [["Cs", "12c", 0, 0, 0.1715], ["Tl", "6b", 0, 0, 0], ["Cl", "18e", 0.3614, 0, 0.25]], "relaxed_in": "r²SCAN+rVV10", "before_relaxation": {"source": "a calculated one from the Alexandria database", "space_group": "R-3c", "cell": {"a": 8.208, "c": 25.098}, "sites": [["Cs", "12c", 0, 0, 0.1691], ["Tl", "6b", 0, 0, 0], ["Cl", "18e", 0.355, 0, 0.25]]}}, "values": {"formation_energy_eV_per_atom": -1.896, "energy_above_hull_meV_per_atom": 70, "cohesive_energy_eV_per_atom": 3.2, "band_gap_eV": 3.94, "gap_is_direct": false, "least_direct_gap_eV": 4.02, "density_g_per_cm3": 4.24, "volume_Å3_per_atom": 37.64, "magnetic_order": "none", "formation_energy_with_spin_orbit_eV_per_atom": -1.866, "band_gap_with_spin_orbit_eV": 3.35, "least_direct_gap_with_spin_orbit_eV": 3.35, "dimensions_of_bonding": 3, "is_polar": false, "nearest_neighbours_Å": {"Tl–Cl": 3.28, "Cs–Cl": 3.35}, "neighbours": {"Cs": "6 Cl (3 at 3.35 and 3 at 3.47 Å) [CsCl₆ octahedron, angles 82 to 96°]", "Tl": "6 Cl at 3.28 Å [TlCl₆ octahedron, angles 84 to 96°]", "Cl": "2 Tl at 3.28 Å and 4 Cs (2 at 3.35 and 2 at 3.47 Å)"}, "shortest_distances_of_other_pairs_Å": {"Cs–Cs": 3.9}, "lowest_mixture_of_other_formulas": [{"formula": "CsCl", "space_group": "Pm-3m", "share_of_atoms": 0.667, "formation_energy_eV_per_atom": -2.341, "structure_is_from": "the Materials Project"}, {"formula": "TlCl", "space_group": "Pm-3m", "share_of_atoms": 0.333, "formation_energy_eV_per_atom": -1.214, "structure_is_from": "the Materials Project"}], "energy_above_that_mixture_meV_per_atom": 70}, "notes_on_the_results": {"notes": ["Through its 6 Cl, Tl shares corners with 6 Tl (Tl–Cl–Tl 141°). That count leaves out Cs.", "The relaxed crystal is itself among the listed phases, one from Alexandria.", "No moments survive from a start with parallel spins.", "The band gap is indirect, from Γ to the zone-boundary point k = (0, 0.5, 1). The least direct gap lies at Γ. Here k is in the reciprocal axes of the conventional cell."], "on_the_method": {"known_error": "On compounds with a large volume per atom in our tests, it missed measured formation enthalpies by 0.06 eV per atom and volumes by 1.7% on average. Its competing phases and elements may have used any of our builds. Put on one zero, their energies agreed within 0.13 meV per atom in nine of ten, but about one magnetic run in fifty ended in another state."}}, "run_times": {"relaxation_and_ground_state": ["The learned potential PET-MAD, first guess at the structure, which DFT may not use (12 atoms): 17 s on 4 vCPUs (AMD EPYC).", "Our DFT code, r²SCAN+rVV10 single point, 2 runs (12 atoms): 8 s (16 k-points) and 19 s (25 k-points, spin-polarised) on 4 vCPUs (Intel Xeon).", "Our DFT code, r²SCAN+rVV10 relaxation (12 atoms, 25 k-points, 6 steps): 18 s on 4 vCPUs (Intel Xeon).", "Our DFT code, r²SCAN+rVV10 relaxation (12 atoms, 108 k-points, 2 steps): 7 s on 16 vCPUs (Intel Xeon).", "Our DFT code, r²SCAN+rVV10 single point with band energies, 2 runs (12 atoms, 25 k-points): 12 s (bands at 9 k-points) and 18 s (bands at 20 k-points) on 4 vCPUs (Intel Xeon).", "Our DFT code, r²SCAN+rVV10+SOC single point with band energies, 2 runs (12 atoms, 16 k-points): 11 s (bands at 8 k-points) and 12 s (with a search for the band edges over many further k-points) on 16 vCPUs (Intel Xeon).", "Together these used 14 vCPU-minutes."]}}